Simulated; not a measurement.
{"formula": "Mg2CdTeSe2", "space_group": "Cmc2_1", "property": "lattice thermal conductivity", "of": {"temperature_K": 600}, "method": {"name": "the phonons' Boltzmann equation with three-phonon, four-phonon and isotope scattering, and wave-like tunnelling between branches, on forces from r²SCAN+rVV10", "program": "The DFT code, phono3py 4.13 and FourPhonon 1.3, with our own scripts for the force constants", "known_error": "In our tests near 300 K, some in PBEsol, crystals that were too anharmonic for this method or had imaginary modes came out at 0.3 to 4 times the measured value."}, "notes": ["Mg and Cd are ordered here on sites with like surroundings, over which a real sample may mix them at random. The conductivity is the ordered model's. Scattering by disorder is left out, so the disordered alloy's may be several times lower, above all where it mixes unlike masses.", "Wavevectors q are in the reciprocal axes of the conventional cell.", "The values leave out spin–orbit coupling.", "The remaining notes are on the crystal's structure and ground state.", "The gap in r²SCAN+rVV10 is typically 20 to 30% too narrow, by our tests.", "With spin–orbit coupling a gap in r²SCAN+rVV10 is usually too narrow, so it needn't be nearer the real one than the gap without."], "caution": "Some of these results are doubtful; see the notes after them.", "values": {"conductivity_W_per_m_K": null}, "structure": {"cell": {"a": 13.077, "b": 7.498, "c": 7.064}, "sites": [["Mg", "8b", 0.1778, 0.156, 0], ["Cd", "4a", 0, 0.3163, 0.4743], ["Te", "4a", 0, 0.3206, 0.8734], ["Se", "8b", 0.1733, 0.1613, 0.3641]], "relaxed_in": "r²SCAN+rVV10", "starting_structure": "a calculated one from the Alexandria database"}, "ground_state": {"method": "r²SCAN+rVV10", "program": "dft", "energy_above_hull_meV_per_atom": 57, "magnetic_order": "none"}, "notes_on_the_results": {"notes": ["The conductivity isn't settled, since in displacements as large as thermal motion's at 600 K the cubic forces are 32.9% of the harmonic ones, and we trust force constants of the lattice at rest only up to 30%. Its phonons' widths are on average 3.3% of their frequencies. The fitted force constants give no imaginary phonon.", "The solution itself came to 1.93 W/(m K), as a mean over directions. That and the figures below may be far off, and count as no values. In our tests, crystals that were too anharmonic mostly came out at 0.4 to 0.9 times their measured conductivities, but CuI at 4 times. The force constants were fitted to the forces in 118 randomly displaced supercells, with Born charges found by perturbation theory with r²SCAN.", "By direction, the solution came to 1.70 W/(m K) along a, 1.89 along b and 2.21 along c.", "The heat capacity is 1.41 MJ/(m³ K). In displacements as large as classical thermal motion's, the cubic forces are 33% of the harmonic ones. The strongest bonds set that figure, which says little of a loosely held atom. Over all the modes, most of which carry little heat, the phonons' widths are on average 3.3% of their frequencies, and would be 1.5% without four-phonon scattering. Four-phonon collisions make 26% of the scattering of those that carry the heat.", "Half of the heat is carried by phonons below 27 cm⁻¹, and nine tenths below 95, in a spectrum that reaches 317 and whose widest gap runs from 183 to 246. Half is carried by free paths of over 40 nm, in modes that hold 0.69% of the heat capacity. Half is carried by phonons that are faster than 1.7 km/s, and half by those that live longer than 20 ps. These medians follow whichever modes still carry the heat, so more scattering can raise them.", "By frequency, in steps of 20 cm⁻¹ from zero, the shares of the heat are 31, 35, 9, 9, 8 and 4%, with 4% above 120. By branch, counted from the lowest at each wavevector, the first 6 carry 23, 26, 19, 2, 2 and 2%, and the other 30 together 26%.", "These are the 8 modes with the largest shares of the heat on this mesh of 810 wavevectors, each with its number of equivalent wavevectors, its frequency, speed and lifetime, and their joint share: branch 3 at q = (1/5, 0, 0), ×2, 20 cm⁻¹, 3.8 km/s, 69 ps, 3.1%; branch 3 at q = (0, 1/9, 0), ×2, 19 cm⁻¹, 3.8 km/s, 65 ps, 2.7%; branch 2 at q = (1/5, 1/9, 1/9), ×8, 17 cm⁻¹, 2.1 km/s, 56 ps, 2.3%; branch 2 at q = (1/5, 0, 0), ×2, 9 cm⁻¹, 1.8 km/s, 210 ps, 2.1%; branch 3 at q = (0, 0, 1/9), ×2, 23 cm⁻¹, 4.1 km/s, 41 ps, 2.1%; branch 1 at q = (0, 1/9, 0), ×2, 9 cm⁻¹, 1.8 km/s, 240 ps, 2.1%; branch 1 at q = (1/5, 0, 0), ×2, 9 cm⁻¹, 1.7 km/s, 230 ps, 2.1%; branch 3 at q = (0, 1/9, 1/9), ×4, 27 cm⁻¹, 3.5 km/s, 30 ps, 1.9%. The modes nearest Γ also stand for the longer waves that the mesh misses, so their shares, and those of the lowest frequencies, depend on the mesh. The four-phonon rates are sampled at random, so the lifetime and share of a mode that is scattered mostly that way can be far off.", "It would be 40% higher without four-phonon scattering, 1% higher with one isotope of each element, and 1% lower by relaxation times, which treat every collision as resisting the flow. Tunnelling between modes gives 7% of it, or 0.13 W/(m K), which is left out of the shares of the heat above. Our own correction for the longest sound waves, which phono3py's mesh samples poorly, gives 13% of the conductivity. In grains of 100 nm, whose walls scatter every phonon, it is 1.28 W/(m K), or 66% as much. Of the heat in those grains, tunnelling aside, half is carried below 41 cm⁻¹ and nine tenths below 111, and the lowest three branches carry 52%. With the bulk crystal's tunnelling, the conductivity within such a grain is 1.06 W/(m K) along a, 1.23 along b and 1.56 along c. Tunnelling isn't calculated again for the mean values without four-phonon scattering, with one isotope of each element and in grains, but is held at 0.13 W/(m K).", "By the fitted force constants, the lowest optical mode at Γ is 39 cm⁻¹, moving the atoms mostly along b, with 40% of its kinetic energy on Cd, 32% on Te and 21% on Se; and the lowest mode of the waves that double the cell, at q = (0, 0, 1/2), is 33 cm⁻¹, moving the atoms mostly along b, with 38% of its kinetic energy on Cd, 33% on Te and 23% on Se. Under 40 cm⁻¹ the fit can be off by tens of cm⁻¹, and can hide a weak instability.", "A separate calculation of its harmonic spectrum, by frozen waves, found no imaginary mode at its own wavevectors."]}, "run_times": {"this_property": ["Drawing of randomly displaced supercells: 2 s on 4 vCPUs (Intel Xeon).", "r²SCAN+rVV10 single point, 39 runs: from 10 s (48 atoms, 6 k-points) to 1.9 min (60 atoms, 12 k-points) on 16 vCPUs, summing to 16 min.", "r²SCAN+rVV10 single point, 76 runs: from 21 s (36 atoms, 2×2×2 k-mesh) to 6.5 min (60 atoms, 2×2×2 k-mesh) on 4 vCPUs, summing to 84 min.", "r²SCAN+rVV10 single point, 7 runs: from 3 s (60 atoms, 6 k-points) to 3 s (60 atoms, 9 k-points) on one H100 GPU, summing to 23 s.", "r²SCAN DFPT permittivity and Born charges with their ground state (12 atoms, 48 k-points, further k-points of its own for the field's response): 2.1 min on 4 vCPUs (Intel Xeon 6975P-C).", "phono3py and FourPhonon, phonon Boltzmann transport with three-phonon scattering and randomly sampled four-phonon processes, after a fit of force constants to given forces (12 atoms, 810 three-phonon q-points): 4.5 min on 16 vCPUs (AMD EPYC).", "Together these used 11 vCPU-hours and 23 s of an H100."]}}